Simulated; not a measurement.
{"formula": "Y3Ir2Si", "space_group": "Pnma", "property": "orbital make-up of the electronic states", "method": {"name": "r²SCAN, with Löwdin's projections of the states", "program": "our DFT code", "known_error": "In our tests on 61 crystals, our DFT code and VASP agreed within 0.05 eV on a centre and 1 point on a share nine times in ten, but another choice of orbitals often changes a share by 10 to 60% of itself, and typically moves a centre by 0.1 eV, or by 0.3 for an early metal's d and 0.7 for a metal's p."}, "notes": ["Our DFT code projects the states on free atoms' orbitals, made orthogonal by Löwdin's method, and our own script averages over energy, so counts and shares are approximate.", "A shell's centre is the mean energy of the middle 80% of its filled states, over all its element's atoms, and its marks are the means around their 10% and 90% points. Its count includes its share of the bonds, so a formally empty shell has one too.", "Energies are from the Fermi level, and states are counted down to −12 eV, or −17 for Y 4d and Si 3p. A shell may have gaps between its marks, so its centre is a mean and needn't be a level. Weight in a distant band can pull a mark far out, and the centre too.", "Densities of states are of both spins, and are converged to about 5%, except beside narrow peaks and in dips. Those at the Fermi level are averaged over about 0.1 eV, so beside a steep edge they take in its tail.", "The rest of the states lies in shells that aren't named, such as most elements' outer s, or in no orbital, as between the atoms. Most metals' empty p shells aren't projected on, so their neighbours' counts and shares take in part of that weight.", "The d shell of Y is wide enough to take in part of the neighbours' states, so its weight in the filled states and at the Fermi level can be too high.", "These states are calculated without spin–orbit coupling, which would split Ir 5d."], "structure": {"cell": {"a": 11.443, "b": 3.914, "c": 12.031}, "sites": [["Y", "4c", 0.0599, 0.25, 0.1151], ["Y", "4c", 0.1947, 0.25, 0.8067], ["Y", "4c", 0.3731, 0.25, 0.0548], ["Ir", "4c", 0.303, 0.25, 0.4773], ["Ir", "4c", 0.4763, 0.25, 0.8135], ["Si", "4c", 0.1238, 0.25, 0.3602]], "relaxed_in": "r²SCAN", "starting_structure": "a calculated one from the Alexandria database"}, "values": {"filled_shells": {"Y 4d": {"electrons_per_atom": 2.0, "centre_eV": -2.36, "lower_mark_eV": -5.1, "upper_mark_eV": -0.4}, "Ir 5d": {"electrons_per_atom": 8.1, "centre_eV": -2.84, "lower_mark_eV": -4.3, "upper_mark_eV": -1.6}, "Si 3p": {"electrons_per_atom": 2.9, "centre_eV": -3.82, "lower_mark_eV": -5.5, "upper_mark_eV": -0.6}}, "states_at_the_fermi_level_per_eV_per_atom": 0.71, "mean_states_per_eV_per_atom_in_ranges_from_the_fermi_level": {"−1.5 to 0 eV": 0.56, "−0.3 to 0 eV": 0.57, "0 to 0.3 eV": 0.75, "0 to 1.5 eV": 0.78}, "shares_at_the_fermi_level_percent": {"Y 4d": 52, "Ir 5d": 17, "Si 3p": 12, "the rest": 19}, "states_at_the_fermi_level_per_eV_per_atom_of_its_element": {"Y 4d": 0.74, "Ir 5d": 0.35, "Si 3p": 0.5}}, "ground_state": {"method": "r²SCAN", "program": "our DFT code", "energy_above_hull_meV_per_atom": 85, "magnetic_order": "none"}, "notes_on_the_results": {"notes": ["Within 1.5 eV of the Fermi level the density of states, per eV and atom and averaged over about 0.1 eV, is highest (1.17) at +0.45 eV. Within 1.5 eV of the Fermi level it is lowest (0.45) at −1.45 eV."]}, "run_times": {"this_property": ["Our DFT code, r²SCAN single point with density of states (24 atoms, 81 k-points, 612-point k-mesh for the density of states): 3.1 min on 16 vCPUs (Intel Xeon)."]}}